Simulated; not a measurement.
{"formula": "Y2Ir2Cu", "space_group": "Immm", "property": "electron–phonon coupling and superconductivity", "method": {"name": "Harmonic phonons and their coupling to the electrons by linear response in PBEsol, with spin–orbit coupling, and then the isotropic Eliashberg equations, with an assumed μ* of 0.13, the conventional value (arXiv:cond-mat/9604124), which we take at the phonons' root mean square energy", "program": "dft", "known_error": "In our tests on 11 heavy superconductors it gave 0.4 to 3.4 times the measured transition temperatures, and typically 0.8 times."}, "notes": ["The mesh of phonons stands for a supercell 12 Å wide. The electrons' smearing of 0.4 eV, with which the phonons were calculated, can hide a weak charge-density wave. For the sums over the Fermi surface, the phonons and their coupling were interpolated onto a much denser mesh.", "Our own script gets the gap at 0 K, which is Δ and not 2Δ, from the isotropic transition by Mitrović's fit, the coherence length from that gap, and the penetration depth from λ and the plasma energy, as means over directions for a crystal without defects.", "It's in PBEsol since we don't run r²SCAN's linear response with spin–orbit coupling."], "caution": "Some of these results are doubtful; see the notes after them.", "values": {"electron_phonon_coupling_lambda": 0.52, "lambda_by_the_element_that_moves": {"Y": 0.15, "Ir": 0.29, "Cu": 0.08}, "three_lowest_branches_share_of_lambda_percent": 38, "most_strongly_coupled_share_of_the_zone_that_gives_half_of_lambda_percent": 41, "superconducting_temperature_K": 1.1, "superconducting_temperature_at_other_mu_star_K": {"0.10": 1.8, "0.16": 0.59}, "superconducting_temperature_anisotropic_K": 1.4, "superconducting_temperature_by_mcmillans_formula_K": 1.2, "superconducting_temperature_by_allen_and_dynes_formula_K": 1.2, "superconducting_gap_meV": 0.17, "gap_spread_percent": 68, "london_penetration_depth_nm": 69, "coherence_length_nm": 290, "sommerfeld_coefficient_with_phonon_enhancement_mJ_per_K2_per_mol_of_formula_units": 13, "states_of_both_spins_at_fermi_level_per_eV_per_atom": 0.72, "plasma_energy_eV": 3.5, "root_mean_square_fermi_speed_1e6_m_per_s": 0.35, "coupling_weighted_logarithmic_mean_phonon_energy_meV": 12, "coupling_weighted_root_mean_square_phonon_energy_meV": 13, "lambda_times_mean_square_phonon_energy_meV2": 93, "phonon_energy_below_which_half_of_lambda_lies_meV": 12, "highest_phonon_energy_meV": 29}, "structure": {"cell": {"a": 4.189, "b": 5.681, "c": 8.195}, "sites": [["Y", "4i", 0, 0, 0.2944], ["Ir", "4g", 0, 0.2707, 0], ["Cu", "2b", 0, 0.5, 0.5]], "relaxed_in": "r²SCAN", "starting_structure": "a calculated one from the Alexandria database"}, "ground_state": {"method": "r²SCAN", "program": "dft", "energy_above_hull_meV_per_atom": 0, "magnetic_order": "none"}, "notes_on_the_results": {"notes": ["The values aren't for the structure given, but for the one to which it relaxes again in PBEsol without spin–orbit coupling, where its volume is 2.4% smaller.", "The density of states is averaged over much less than 0.1 eV, and a mean over that range differs from it.", "The anisotropic transition temperature is from equations that let the gap vary over the Fermi surface, and follow the density of states away from the Fermi level. At a quarter of that temperature, the middle 90% of the states at the Fermi level have gaps of 0.13 to 0.26 meV, a spread of 68% of their mean.", "With an eighth of the points on the mesh for the Fermi surface, λ comes out within 1%, and the transition within 0.1 K. The full mesh's density of states is within 3% of the converged one. The phonons' own mesh wasn't refined. At q = (0, 0.5, 0.5) and q = (0.5, 0, 0.5) in the reciprocal axes of the cell that is given, where a distortion would double the primitive cell, the phonons are merely interpolated, so an instability there could be missed."]}, "run_times": {"this_property": ["PBEsol single point, 2 runs (5 atoms): 9 s (96 k-points) and 18 s (864 k-points) on 4 vCPUs (Intel Xeon).", "PBEsol relaxation (5 atoms, 576 k-points, 6 steps): 23 s on 4 vCPUs (Intel Xeon).", "PBEsol+SOC DFPT electron–phonon coupling with its ground state, Boltzmann resistivity and Eliashberg equations (5 atoms, 432 k-points, 16-point q-mesh, 8,192-point fine k- and q-mesh): 6.0 h on 60 vCPUs (Intel Xeon).", "Together these used 359 vCPU-hours."]}}